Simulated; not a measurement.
{"material": "amorphous Al₅₅Y₂₄Si₂₁ oxynitride with 44% N", "family": "silicate glasses and oxynitrides", "design": {"base": "Al", "second": "Si", "second_percent": 21, "third": "Y", "third_percent": 24, "fourth": null, "fourth_percent": 0, "nitrogen": 44}, "nominal_atomic_percent": {"Al": 23.75, "N": 25.0, "O": 31.82, "Si": 9.07, "Y": 10.36}, "method": "One cell of this glass, which learned potentials quenched from the melt and DFT then relaxed. One cell's values scatter about the glass's. Springs kept the hot anions from pairing. So fast a quench leaves more disorder than a real glass has, and the composition may really crystallise or unmix. VASP then calculated the cells in r²SCAN+rVV10 at one k-point, without spin. A cell counts as relaxed if no force is over 0.15 eV/Å. A learned potential proposes how the ions follow a strain or a field, and directions in which it slides are pinned. That can leave one cell's modulus a fifth too high. The moduli are Voigt's averages, an upper bound. Neighbours are counted within 1.32 times the cation's usual distance to its three nearest anions, and their means are over the cations. The mean bond length averages each kind of bond's median. The formation energy is from the elements' crystals and molecules, whose runs had their own cutoff and k-meshes, with no correction. The electrons' responses are plain r²SCAN's. The spectrum is of independent electrons on a finer mesh, with the empty bands raised by HSE06's shift. Tauc's line is fitted where α is 30,000 to 200,000 per cm, and no gap is given where it ends well below the cells' lowest transitions. The index is at 633 nm, from ε∞ in a finite field, with that spectrum's dispersion.", "check_against_measurements": {"summary": "Against measurements on dense films and bulk glasses of oxides and oxynitrides, this method's mean error, and its root-mean-square error in a change, were: density 1% low and 5% (45 cases); Young's modulus 18% low and 21% (29 cases); index 1% high and 3% (34 cases); dielectric constant κ 3% low and 37% (76 cases); Tauc gap 13% low and 23% (31 cases, and 1 with no value). Over amorphous materials of all sorts, they were 1% high and 2% for 50 bond lengths, and 1% high and 13% for 53 coordination numbers. No formation energy or thermal conductivity was compared.", "properties": {"density": {"bar": "met", "least_change_taken_as_resolved": "12%"}, "Young's modulus": {"bar": "missed, with an error in a change of 21% (23% among films), against a bar of 11% and 64% for predicting no change", "least_change_taken_as_resolved": "26%"}, "refractive index": {"bar": "missed, with an error in a change of 4.1% among films, against a bar of 3.5% and 19% for predicting no change", "least_change_taken_as_resolved": "7%"}, "dielectric constant κ": {"bar": "missed, with an error in a change of 37% (45% among films), against a bar of 15% and 90% for predicting no change", "least_change_taken_as_resolved": "45%"}, "Tauc gap": {"bar": "missed, with an error in a change of 23%, against a bar of 9% and 39% for predicting no change", "least_change_taken_as_resolved": "26%"}, "mean bond length": {"bar": "missed, with an error in a change of 2.7% among films, against a bar of 2% and 22% for predicting no change", "least_change_taken_as_resolved": "4%"}, "mean coordination number": {"bar": "missed, with an error in a change of 13% (15% among films), against a bar of 10% and 69% for predicting no change", "least_change_taken_as_resolved": "17%"}}}, "atoms_in_the_cell": {"Al": 25, "N": 26, "O": 33, "Si": 9, "Y": 11}, "density_g_per_cm3": 3.824, "youngs_modulus_gpa": 163.225, "mean_coordination": 4.778, "mean_bond_length_angstrom": 1.993, "formation_energy_ev_per_atom": -2.473, "static_dielectric_constant": 13.246, "refractive_index": 1.974, "tauc_gap_ev": 4.609, "bulk_modulus_gpa": 127.499, "shear_modulus_gpa": 63.431, "electronic_dielectric_constant": 3.782, "hse06_gap_between_levels_at_gamma_ev": 4.233, "failures": [], "structure_from_the_learned_potential": {"cubic_cell_side_angstrom": 10.687, "positions_angstrom": {"Al": [[1.68, 1.772, 5.877], [2.327, 7.459, 9.45], [0.914, 6.869, 2.875], [7.779, 10.264, 1.401], [8.559, 2.486, 1.844], [10.046, 3.504, 10.255], [10.52, 4.633, 5.252], [4.557, 2.384, 5.57], [0.064, 0.826, 0.841], [7.621, 5.094, 10.329], [4.819, 10.117, 5.491], [10.673, 9.174, 9.82], [2.341, 4.498, 6.698], [5.849, 6.276, 2.256], [4.293, 7.238, 5.194], [3.389, 7.929, 1.51], [7.518, 8.926, 4.249], [8.935, 5.356, 2.301], [2.641, 10.384, 10.529], [2.438, 5.161, 0.606], [7.899, 9.872, 8.866], [0.248, 0.71, 8.253], [10.471, 6.241, 0.117], [6.038, 8.153, 10.619], [8.672, 2.985, 4.784]], "N": [[7.595, 2.288, 3.434], [10.363, 9.694, 0.82], [4.899, 6.058, 3.814], [7.522, 8.38, 7.827], [0.615, 5.176, 6.837], [5.47, 6.817, 6.597], [9.679, 4.219, 3.519], [7.127, 0.717, 8.155], [0.781, 4.652, 10.573], [8.32, 9.944, 5.709], [5.966, 5.361, 0.567], [3.052, 8.823, 5.181], [3.538, 3.666, 0.823], [8.705, 4.072, 0.838], [8.61, 9.386, 2.838], [3.388, 9.582, 2.499], [5.672, 9.022, 4.236], [10.235, 1.715, 2.332], [2.836, 3.203, 5.433], [10.065, 6.917, 1.843], [0.707, 8.704, 3.424], [7.142, 9.536, 10.499], [0.047, 2.52, 4.971], [2.418, 6.454, 1.957], [5.298, 8.001, 1.581], [5.995, 0.136, 2.116]], "O": [[8.352, 1.863, 6.144], [10.677, 1.788, 9.968], [3.216, 4.09, 8.161], [3.632, 0.797, 5.987], [5.01, 9.437, 7.157], [7.073, 5.15, 8.586], [3.064, 5.972, 5.836], [9.959, 7.788, 6.89], [6.033, 0.789, 5.6], [2.422, 7.996, 7.837], [5.867, 2.584, 1.405], [9.651, 10.124, 8.724], [9.197, 3.673, 8.743], [1.894, 0.93, 0.805], [8.649, 4.491, 5.909], [1.527, 1.89, 7.754], [1.631, 3.413, 2.775], [4.794, 2.14, 3.723], [5.314, 7.673, 9.124], [0.666, 0.085, 6.486], [2.925, 8.669, 10.639], [8.896, 6.316, 10.009], [1.773, 0.437, 4.029], [0.565, 7.506, 9.784], [7.446, 5.985, 2.944], [3.218, 6.099, 9.974], [5.629, 3.174, 9.67], [8.001, 7.472, 5.213], [5.75, 3.589, 6.239], [1.364, 10.213, 9.231], [3.848, 0.576, 9.631], [8.125, 1.18, 0.705], [0.897, 5.874, 4.298]], "Si": [[5.862, 8.09, 7.597], [2.247, 9.524, 3.817], [6.135, 1.736, 2.844], [5.132, 9.426, 2.672], [5.194, 3.82, 0.492], [10.039, 8.701, 2.178], [8.529, 8.407, 6.483], [7.411, 0.551, 6.452], [0.156, 2.977, 3.285]], "Y": [[7.313, 3.075, 7.804], [2.372, 2.756, 9.604], [10.142, 0.242, 4.499], [3.016, 4.901, 3.825], [4.87, 5.447, 8.486], [6.674, 5.535, 5.145], [1.273, 7.324, 6.074], [5.995, 0.988, 10.246], [2.949, 1.73, 2.517], [2.838, 10.091, 7.478], [9.379, 5.698, 7.867]]}}, "structure_relaxed_by_dft": {"cubic_cell_side_angstrom": 10.67, "positions_angstrom": {"Al": [[1.694, 1.738, 5.852], [2.337, 7.446, 9.435], [0.911, 6.858, 2.882], [7.761, 10.246, 1.397], [8.543, 2.483, 1.842], [10.023, 3.5, 10.244], [10.514, 4.622, 5.252], [4.553, 2.372, 5.558], [0.052, 0.823, 0.836], [7.606, 5.091, 10.316], [4.786, 10.092, 5.477], [10.655, 9.146, 9.796], [2.343, 4.488, 6.676], [5.84, 6.267, 2.241], [4.292, 7.235, 5.177], [3.385, 7.918, 1.51], [7.505, 8.897, 4.242], [8.925, 5.348, 2.304], [2.63, 10.365, 10.525], [2.435, 5.151, 0.61], [7.888, 9.857, 8.853], [0.244, 0.7, 8.236], [10.463, 6.233, 0.124], [6.029, 8.13, 10.591], [8.659, 2.987, 4.776]], "N": [[7.575, 2.303, 3.428], [10.355, 9.671, 0.819], [4.889, 6.057, 3.795], [7.515, 8.359, 7.821], [0.619, 5.163, 6.837], [5.466, 6.808, 6.576], [9.662, 4.214, 3.526], [7.116, 0.716, 8.139], [0.781, 4.642, 10.553], [8.281, 9.925, 5.699], [5.952, 5.349, 0.562], [3.06, 8.819, 5.172], [3.531, 3.653, 0.831], [8.691, 4.067, 0.844], [8.59, 9.37, 2.833], [3.384, 9.577, 2.495], [5.659, 9.001, 4.23], [10.215, 1.713, 2.33], [2.829, 3.193, 5.416], [10.047, 6.906, 1.847], [0.71, 8.696, 3.427], [7.146, 9.504, 10.486], [0.058, 2.518, 4.972], [2.41, 6.448, 1.953], [5.293, 7.994, 1.576], [5.985, 0.137, 2.108]], "O": [[8.337, 1.851, 6.116], [10.662, 1.788, 9.943], [3.201, 4.079, 8.143], [3.602, 0.798, 5.972], [5.013, 9.43, 7.144], [7.065, 5.146, 8.574], [3.067, 5.964, 5.828], [9.958, 7.793, 6.885], [5.995, 0.797, 5.593], [2.438, 7.995, 7.828], [5.853, 2.572, 1.394], [9.636, 10.106, 8.708], [9.183, 3.666, 8.732], [1.882, 0.929, 0.812], [8.626, 4.477, 5.915], [1.564, 1.843, 7.738], [1.62, 3.423, 2.763], [4.778, 2.142, 3.713], [5.292, 7.662, 9.101], [0.648, 0.071, 6.47], [2.918, 8.652, 10.627], [8.889, 6.304, 10.003], [1.773, 0.452, 4.034], [0.573, 7.483, 9.763], [7.436, 5.987, 2.927], [3.216, 6.078, 9.962], [5.615, 3.17, 9.643], [8.003, 7.45, 5.209], [5.732, 3.588, 6.223], [1.356, 10.198, 9.23], [3.845, 0.558, 9.619], [8.125, 1.173, 0.71], [0.892, 5.867, 4.3]], "Si": [[5.856, 8.076, 7.581], [2.247, 9.518, 3.815], [6.123, 1.734, 2.839], [5.128, 9.411, 2.664], [5.184, 3.812, 0.486], [10.023, 8.687, 2.176], [8.519, 8.396, 6.479], [7.38, 0.553, 6.437], [0.152, 2.971, 3.285]], "Y": [[7.308, 3.083, 7.778], [2.336, 2.765, 9.584], [10.124, 0.238, 4.5], [3.019, 4.887, 3.82], [4.859, 5.433, 8.457], [6.664, 5.521, 5.129], [1.284, 7.328, 6.074], [5.981, 0.991, 10.216], [2.942, 1.755, 2.501], [2.86, 10.099, 7.509], [9.365, 5.702, 7.856]]}}, "run_times": ["melt and quench on the learned potential PET-MAD-S 1.6 (with VASP's single points, to correct its pressure), 6 runs (100 to 104 atoms): 9,518 to 10,753 s each on 4 vCPUs (AMD EPYC).", "r²SCAN+rVV10 relaxation in VASP, 6 runs (100 to 104 atoms): 217 to 925 s each on 16 vCPUs (AMD EPYC, Intel Xeon).", "r²SCAN response to a field in VASP, 4 runs (100 to 104 atoms): 934 to 1,849 s each on 16 vCPUs (AMD EPYC, Intel Xeon).", "r²SCAN+rVV10 force constants in VASP, 4 runs (100 to 104 atoms): 620 to 818 s each on 16 vCPUs (AMD EPYC, Intel Xeon).", "r²SCAN+rVV10 elastic constants in VASP, 6 runs (100 to 104 atoms): 624 to 1,445 s each on 16 vCPUs (AMD EPYC, Intel Xeon).", "HSE06 levels in VASP, 4 runs (100 to 104 atoms): 115 to 304 s each on 16 vCPUs (AMD EPYC, Intel Xeon).", "r²SCAN optical spectrum in VASP, 4 runs (100 to 104 atoms): 504 to 794 s each on 16 vCPUs (AMD EPYC, Intel Xeon)."]}